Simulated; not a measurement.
{"step": "H in the O vacancy + H on a nearby anion → the vacancy + H₂, in a cell of charge +2", "site": "a vacancy of O", "place": "1.1 Å into the amorphous InGa₃Zn₂O₈ from interface 1, amorphous InGa₃Zn₂O₈ under amorphous Al₂O₃", "stack": "amorphous Al₂O₃ on amorphous InGa₃Zn₂O₈", "series": ["the reactions of one O vacancy (at O117, a vacancy of O) in a stack of amorphous Al₂O₃ on amorphous InGa₃Zn₂O₈, by the reagent", "the step H in the O vacancy + H on a nearby anion → the vacancy + H₂, in a cell of charge +2, at the O vacancy of amorphous InGa₃Zn₂O₈ in a stack of amorphous Al₂O₃ on amorphous InGa₃Zn₂O₈, by its depth at interface 1, amorphous InGa₃Zn₂O₈ under amorphous Al₂O₃", "H in the O vacancy + H on a nearby anion → the vacancy + H₂, in a cell of charge +2, at the vacancy that O117 leaves in a stack of amorphous Al₂O₃ on amorphous InGa₃Zn₂O₈, and in stacks made from the same glass, by the channel's share of In among In and Ga"], "model": "The clean cell has 270 atoms and is 11.0 × 11.0 Å in the plane. It repeats 14 Å of amorphous InGa₃Zn₂O₈ and 11 Å of amorphous Al₂O₃, with no vacuum. The periodic stack has 14 Å of amorphous InGa₃Zn₂O₈ and 11 Å of amorphous Al₂O₃, with two abrupt interfaces and no hydrogen. Both glasses were melted and quenched together, with walls to keep their cations from mixing, on the learned potential NEP89, and then annealed on the learned potential PET-MAD, while a restraint kept the layers from polarising along the normal. This one was chosen from 8 that r²SCAN relaxed, by their energies, gaps, built-in fields and odd coordinations. It was quenched as InGaZnO₄, and Ga then replaced half of the In, evenly in depth and on the sites with fewer neighbours. r²SCAN aged it by keeping whichever of 1022 local disturbances lowered it, and relaxed its atoms and its period at a fixed area. The glass rearranged on that replacement, with atoms moving by up to 2.2 Å, so a site may have other neighbours than in the InGaZnO₄ stack. It is one model of many possible local structures.", "method": "Plane-wave PAW DFT in our DFT code, with waves that fade out about a cutoff of 510 eV and end at 561, the one k-point (¼, ¼, ¼) and 0.01 eV of Gaussian smearing. A model of springs sketched routes for this step, with its possible partners and the sides from which they meet. A learned potential followed those, and proposed 4 routes. The meta-GGA r²SCAN took a single point at each one's top, and relaxed the ends of each, with all atoms free in a fixed lattice. It ran a climbing-image nudged elastic band of five inner images on 3 of them, and the one with about the lowest top is given, with a preference for the named bonds and for low ends. The screened hybrid HSE06 then relaxed that route's ends and band again. The values in the double range-separated hybrid HISS are single points on HSE06's structures. A charge's periodic images are removed by this study's own solution of Komsa and Pasquarello's model for layered dielectrics. In each structure that model's Gaussian charge was moved across the layers by its fitted dipole over that charge, and by 4 Å at most. The dipole was fitted again there, and that correction is the one used unless it gave a lower energy. A band edge is the bulk's in the same functional, lined up by the potential in its layer. Every functional's start, top and end were solved with a search for lower electronic states. This is one step at one site of one model, and another mechanism can be lower. The energies have no vibrations, tunnelling or temperature.", "known_errors": "Against 10 measured activation energies of H₂'s reaction with dangling bonds and of the H's loss, with zero-point terms, HSE06 was 0.35 eV off on average (16% of their size). That missed our marks, but beat predicting no change between like cases. The others' mean misses were: HISS 0.36 eV (17%), r²SCAN 0.39 eV (18%). At the Si and Ge of a channel, its barriers counted from H₂ in the gas were on average 0.33 eV too low (21%), and its energies to free an H atom 0.48 eV too high (18%). Some of the measured barriers count from H₂ dissolved in the oxide, which could move that first error by 0.1 eV (6%) either way. Those are all in Si, SiGe, SiC or SiO₂, and no other material's, passivant's or step's energy was checked. In 162 cases drawn at random, a wider search from another seed found a top over 0.1 eV lower in r²SCAN for 11, by up to 1.05 eV (65% of its barrier). In 124 cases, VASP's r²SCAN barrier on the same structures differed by 0.01 eV on average (0.9%).", "notes": ["In r²SCAN another route's start, with the reactants placed otherwise, lies 0.17 eV under this one's, so the barrier from there is that much higher."], "conventions": "The reaction energy is the end's less the start's. Each is this route's own local minimum, with the reactants or the products side by side, and their lowest form can lie well under it. Atoms keep their numbers in the clean stack, but for added ones and the site's own H, which follow those, and z runs across the layers. Each near atom is given in one periodic image, so a bond may cross the cell's edge. An IAO charge is an atom's charge in our DFT code's intrinsic atomic orbitals. This thin cell's gap is wider than the bulk's, so it can hold a carrier on atoms that it would leave in a thick layer.", "bonds_in_HSE06": {"broken": ["Ga8–H271", "In31–O75", "Zn53–O81", "O130–H272", "Al153–O240", "Al172–O240"], "formed": ["Ga8–O240", "In40–O130", "Zn60–O81", "Al146–O213", "H271–H272"]}, "barrier_eV": {"HSE06": 1.21, "HISS": 1.24, "r²SCAN": 1.12}, "reverse_barrier_eV": {"HSE06": 0.43, "HISS": 0.45}, "reaction_energy_eV": {"r²SCAN": 0.66}, "agreement_of_the_functionals": {"spread_of_the_barrier": "0.12 eV, or 10% of HSE06's barrier", "all_give_the_reaction_energy_one_sign": true}, "paths": {"HSE06": {"distance_along_it_angstrom": [0.0, 0.97, 1.92, 2.92, 4.01, 5.12, 6.16], "uncorrected_energy_eV": [0.0, 0.11, 1.17, 1.04, 0.96, 0.68, 0.67], "lengths_angstrom": {"Ga8–O240": [3.81, 3.7, 3.37, 3.1, 2.55, 1.93, 1.92], "Ga8–H271": [1.59, 1.6, 1.97, 2.42, 2.68, 2.79, 3.35], "Ga25–H271": [3.31, 3.27, 3.16, 3.03, 3.05, 3.12, 3.19], "In31–O75": [2.4, 2.33, 2.41, 2.51, 2.74, 2.87, 2.96], "In31–H271": [3.71, 3.77, 3.52, 3.61, 3.76, 3.94, 3.29], "In40–O130": [2.72, 3.13, 2.95, 2.3, 2.22, 2.21, 2.2], "Zn53–O81": [2.16, 2.18, 2.16, 2.16, 2.3, 2.55, 2.54], "Zn60–O81": [2.55, 2.56, 2.59, 2.53, 2.36, 2.18, 2.18], "O130–H272": [0.96, 0.97, 1.64, 2.43, 2.85, 3.19, 2.9], "Al146–O213": [2.57, 2.62, 2.61, 2.45, 2.24, 2.15, 2.14], "Al153–O240": [1.86, 1.84, 1.84, 1.87, 1.98, 2.63, 2.65], "Al172–O240": [2.19, 2.29, 2.38, 2.44, 2.63, 2.85, 2.87], "H271–H272": [2.2, 1.61, 0.82, 0.75, 0.75, 0.75, 0.75]}}, "r²SCAN": {"distance_along_it_angstrom": [0.0, 0.87, 1.64, 2.73, 3.77, 4.71, 5.72], "uncorrected_energy_eV": [0.0, 0.1, 1.11, 0.94, 0.85, 0.58, 0.56], "lengths_angstrom": {"Ga8–O240": [3.85, 3.75, 3.49, 3.09, 2.45, 1.94, 1.92], "Ga8–H271": [1.57, 1.59, 1.93, 2.5, 2.78, 2.83, 3.35], "Ga25–H271": [3.23, 3.24, 3.2, 3.06, 2.97, 3.05, 3.18], "In31–O75": [2.41, 2.38, 2.48, 2.64, 2.75, 2.86, 2.99], "In31–H271": [3.63, 3.53, 3.21, 3.41, 3.65, 3.79, 3.26], "In40–O130": [2.62, 2.85, 2.5, 2.25, 2.22, 2.21, 2.21], "Zn53–O81": [2.16, 2.16, 2.13, 2.16, 2.33, 2.57, 2.56], "Zn60–O81": [2.49, 2.53, 2.55, 2.48, 2.3, 2.15, 2.15], "O130–H272": [0.96, 0.98, 1.61, 2.37, 2.8, 3.1, 2.9], "Al146–O213": [2.5, 2.54, 2.54, 2.33, 2.21, 2.15, 2.13], "Al153–O240": [1.87, 1.85, 1.86, 1.88, 2.01, 2.54, 2.64], "Al172–O240": [2.15, 2.18, 2.24, 2.43, 2.64, 2.85, 2.87], "H271–H272": [2.31, 1.58, 0.83, 0.75, 0.74, 0.75, 0.75]}}}, "hydrogen's_vibrations_in_r²SCAN": {"moving_atoms_with_all_others_held": ["H271", "H272"], "harmonic_modes_per_cm": {"start": [526, 624, 701, 948, 1864, 3633], "top": ["191i", 543, 865, 1019, 1323, 2932], "end": [182, 328, 435, 491, 565, 4277]}, "zero_point_energy_to_add_eV": {"barrier": {"H": -0.1, "D": -0.071}, "reverse_barrier": {"H": 0.025, "D": 0.018}, "reaction_energy": {"H": -0.125, "D": -0.089}}}, "rates": {"about": "Estimates as (kT/h) exp(−barrier/kT), with any zero-point term above, and with no entropy or tunnelling. They are for atoms that already lie as at that end, so the supply of a reactant isn't in them. A barrier under 0.15 eV has none, nor has a path with no top between its ends, or an end that is held or that lies over a dip. The isotope ratio is from the harmonic partition functions of the modes above. An error of 0.1 eV is a factor of 18 at 125 °C, and of 6 at 400 °C.", "forward at 125 °C": {"log10_per_second": {"HSE06": -1.1, "HISS": -1.5, "r²SCAN": 0.0}, "spread_in_decades": 1.5, "rate_over_that_with_D_for_every_moving_H": 2.7}, "forward at 400 °C": {"log10_per_second": {"HSE06": 4.8, "HISS": 4.6, "r²SCAN": 5.5}, "spread_in_decades": 0.9, "rate_over_that_with_D_for_every_moving_H": 2.0}, "reverse at 125 °C": {"log10_per_second": {"HSE06": 7.2, "HISS": 6.9}, "spread_in_decades": 0.4, "rate_over_that_with_D_for_every_moving_H": 1.5}, "reverse at 400 °C": {"log10_per_second": {"HSE06": 9.7, "HISS": 9.6}, "spread_in_decades": 0.2, "rate_over_that_with_D_for_every_moving_H": 1.6}}, "electrons_in_HSE06": {"gap of amorphous InGa₃Zn₂O₈, eV": 2.86, "start": {"iao_charges": {"H271": -0.2, "H272": 0.37, "Ga8": 0.82, "Ga25": 1.17, "In31": 1.25, "O130": -0.74}}, "top": {"iao_charges": {"H271": -0.07, "H272": 0.15, "Ga8": 1.07, "Ga25": 1.17, "In31": 1.23, "O130": -0.9}}, "end": {"iao_charges": {"H271": -0.03, "H272": 0.05, "Ga8": 1.08, "Ga25": 1.18, "In31": 1.26, "O130": -0.87}, "localised orbitals over the valence edge of amorphous InGa₃Zn₂O₈": [{"eV": -0.57, "spin": "both", "filling": 1.0, "largest_shares": {"O130": 0.33, "O112": 0.16}}]}}, "ends_in_HSE06": {"start": [{"atom": "H271", "bonds_angstrom": {"Ga8": 1.585}}, {"atom": "H272", "bonds_angstrom": {"O130": 0.96}}, {"atom": "Ga8", "bonds_angstrom": {"H271": 1.585, "O83": 1.799, "O204": 1.809, "O253": 1.871}, "bond_angles_degrees": [105.0, 105.9, 108.1, 111.3, 112.2, 113.7]}, {"atom": "Ga25", "bonds_angstrom": {"O106": 1.879, "O122": 1.886, "O229": 1.897, "O225": 1.911}, "bond_angles_degrees": [92.1, 103.5, 103.9, 112.6, 115.1, 123.1]}, {"atom": "In31", "bonds_angstrom": {"O112": 2.051, "O70": 2.085, "O130": 2.134, "O206": 2.23, "O75": 2.396, "O106": 2.489}}, {"atom": "O130", "bonds_angstrom": {"H272": 0.96, "Al149": 1.914, "In31": 2.134}, "bond_angles_degrees": [108.3, 108.3, 127.9]}], "end": [{"atom": "H271", "bonds_angstrom": {"H272": 0.748}}, {"atom": "H272", "bonds_angstrom": {"H271": 0.748}}, {"atom": "Ga8", "bonds_angstrom": {"O83": 1.805, "O204": 1.832, "O253": 1.84, "O240": 1.917}, "bond_angles_degrees": [100.3, 102.4, 108.0, 110.0, 117.9, 118.0]}, {"atom": "Ga25", "bonds_angstrom": {"O106": 1.849, "O225": 1.867, "O122": 1.885, "O229": 1.912}, "bond_angles_degrees": [89.4, 98.0, 107.8, 113.3, 119.3, 121.2]}, {"atom": "In31", "bonds_angstrom": {"O130": 2.027, "O112": 2.096, "O70": 2.098, "O206": 2.207, "O106": 2.423}}, {"atom": "O130", "bonds_angstrom": {"Al149": 1.8, "In31": 2.027, "In40": 2.205}, "bond_angles_degrees": [98.8, 118.9, 123.4]}]}, "near_atoms_in_HSE06_angstrom": {"start": {"H272": [0.2, 1.17, -0.35], "H271": [0.27, -0.99, 0.03], "O130": [-0.38, 1.89, -0.1], "Ga8": [1.56, -0.4, 0.74], "O204": [1.13, 1.02, 1.79], "O218": [0.39, -0.55, -2.6], "Al149": [0.06, 2.44, 1.68], "O253": [2.62, 0.31, -0.62], "In31": [-2.32, 1.49, -0.91], "O106": [-2.76, 0.29, 1.22], "Zn53": [2.16, -1.29, -1.79], "Ga25": [-1.77, -0.54, 2.59], "Ga39": [-1.26, -1.49, -2.54], "O70": [-2.66, -0.38, -1.76], "Ga30": [0.47, 1.32, -3.04], "O83": [2.51, -1.66, 1.59], "O102": [-1.21, -2.91, -1.22], "O225": [-1.24, -2.32, 2.14], "Ga7": [-1.18, -3.34, 0.59], "O206": [-1.23, 1.86, -2.82], "O78": [1.61, 2.47, -2.14], "O134": [-1.58, 2.48, 2.41], "O229": [-0.57, 0.4, 3.72], "Al172": [1.38, 0.98, 3.59], "O105": [0.6, 4.01, 1.01], "O112": [-2.77, 3.27, 0.0], "In40": [0.89, 4.1, -1.04], "O61": [2.28, -0.47, 3.91], "Al179": [-3.16, 2.87, 1.65], "Zn60": [1.6, -4.45], "O81": [2.15, -2.93, -3.19], "O240": [3.31, 1.95, 3.19], "O122": [-3.11, -1.17, 3.77], "Al146": [-0.98, -3.48, 3.56], "O75": [-3.65, 2.46, -2.65], "Al153": [2.52, 3.58, 3.6], "O213": [-0.7, -3.38, 6.12]}, "top, those over 0.1 Å from the start": {"H272": [0.0, 0.0, 0.0], "H271": [0.2, -0.77, 0.17], "O130": [-0.36, 1.59, -0.23], "Ga8": [1.89, -0.06, 0.9], "O204": [1.13, 1.2, 1.88], "Al149": [-0.12, 2.33, 1.33], "Ga30": [0.47, 1.29, -2.94], "O83": [2.44, -1.6, 1.57], "Al172": [1.25, 0.97, 3.7], "O105": [0.52, 3.94, 0.95]}, "end, those over 0.1 Å from the start": {"H272": [0.25, -0.69, 0.52], "H271": [0.03, -1.18, 0.0], "O130": [-0.1, 2.11, -0.14], "Ga8": [2.64, 0.36, 1.41], "O204": [0.93, 0.81, 1.87], "O218": [0.49, -0.54, -2.41], "Al149": [0.14, 2.43, 1.61], "O253": [2.88, 0.55, -0.4], "In31": [-1.89, 1.38, -0.77], "O106": [-2.59, 0.18, 1.22], "Zn53": [2.27, -1.03, -1.46], "Ga25": [-1.72, -0.67, 2.62], "O70": [-2.55, -0.37, -1.73], "Ga30": [0.55, 1.3, -2.98], "O83": [2.83, -1.42, 1.64], "O225": [-1.26, -2.44, 2.23], "Ga7": [-1.18, -3.42, 0.66], "O78": [1.74, 2.52, -2.26], "O229": [-0.69, 0.37, 3.85], "Al172": [1.07, 0.89, 3.69], "O105": [0.71, 4.08, 1.14], "O112": [-2.71, 3.17, -0.06], "In40": [0.81, 3.94, -0.96], "O61": [2.18, -0.42, 3.9], "Al179": [-3.06, 2.88, 1.61], "Zn60": [1.62, -0.91, -4.25], "O81": [2.13, -2.8, -3.29], "O240": [3.63, 1.53, 2.57], "O122": [-3.02, -1.28, 3.82], "Al146": [-1.0, -3.51, 3.77], "O75": [-3.61, 2.57, -2.87], "Al153": [2.48, 3.71, 3.56], "O213": [-3.39, 5.89]}}, "other_routes_in_r²SCAN": ["Its top lies 0.21 eV over the given one's.", "Its top lies 0.28 eV over the given one's."], "run_times": ["r²SCAN relaxation in our DFT code (270 atoms): 85 s on 16 vCPUs (AMD EPYC).", "r²SCAN single point with a search for lower states in our DFT code, 4 runs (270 to 271 atoms): 137 to 375 s each on 16 vCPUs (AMD EPYC, Intel Xeon).", "sketches of the reaction's routes from a model of springs: 7 s on 2 vCPUs (AMD EPYC).", "searches for saddles and their ends with a learned potential, and not DFT (271 atoms): 80 s on one shared H100.", "r²SCAN single point in our DFT code, 4 runs (271 atoms): 66 to 133 s each on 16 vCPUs (AMD EPYC, Intel Xeon).", "r²SCAN relaxation of a reaction's end in our DFT code, 8 runs (271 atoms): 116 to 305 s each on 16 vCPUs (AMD EPYC, Intel Xeon).", "r²SCAN elastic band in our DFT code, 3 runs (271 atoms): 1,243 to 1,484 s each on 16 vCPUs (AMD EPYC).", "HSE06 relaxation in our DFT code (270 atoms): 25 s on one H200.", "HSE06 single point with a search for lower states in our DFT code (270 atoms): 588 s on 32 vCPUs (AMD EPYC).", "HSE06 relaxation of a reaction's end in our DFT code, 2 runs (271 atoms): 18 to 22 s each on one H200.", "HSE06 elastic band in our DFT code (271 atoms): 147 s on one H200.", "HSE06 single point with a search for lower states in our DFT code, 3 runs (271 atoms): 35 to 42 s each on one H200.", "HISS single point with a search for lower states in our DFT code, 3 runs (271 atoms): 65 to 76 s each on one H200.", "HISS single point with a search for lower states in our DFT code (270 atoms): 559 s on 32 vCPUs (AMD EPYC).", "r²SCAN displacements of hydrogen in our DFT code, 3 runs (271 atoms): 493 to 659 s each on 16 vCPUs (Intel Xeon)."]}